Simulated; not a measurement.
{"formula": "BaMnC", "space_group": "P4/nmm", "property": "band gap", "method": {"name": "HSE06, without phonons or spin–orbit coupling", "program": "dft", "known_error": "In our tests HSE06 closed several narrow gaps, of up to 0.3 eV, and an optical one of 0.75 eV. A zero can also be false where the real crystal has a lower symmetry."}, "notes": ["The remaining notes are on the crystal's structure and ground state.", "r²SCAN+rVV10 can give a metal moments that are too large, or that the real one lacks, and can choose the wrong order."], "values": {"band_gap_eV": 0.0}, "structure": {"origin_choice": 2, "cell": {"a": 3.54, "c": 9.76}, "sites": [["Ba", "2c", 0.25, 0.25, 0.2893], ["Mn", "2a", 0.75, 0.25, 0], ["C", "2c", 0.25, 0.25, 0.9028]], "relaxed_in": "r²SCAN+rVV10", "starting_structure": "a guess, made by putting other elements into a known structure and scaling its cell"}, "ground_state": {"method": "r²SCAN+rVV10", "program": "dft", "energy_above_hull_meV_per_atom": 50, "band_gap_eV": 0.0, "magnetic_order": "antiferromagnetic"}, "run_times": {"this_property": ["HSE06 single point with band energies (12 atoms, 98 k-points, bands at 8 k-points, spin-polarised): 70 s on 16 vCPUs (AMD EPYC).", "HSE06 single point (12 atoms, 98 k-points, spin-polarised): 28 s on 16 vCPUs (AMD EPYC).", "Together these used 26 vCPU-minutes."]}}